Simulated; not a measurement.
{"formula": "Ca3Tl", "space_group": "Fm-3m", "property": "optical response and colour of a metal", "method": {"name": "r²SCAN", "program": "dft", "known_error": "In our tests on 21 metals, its reflectance near 633 nm missed the measured one by 4 percentage points in the median, but by 19 to 28 in copper, TiN and AuAl₂, and in an earlier test by 38 in VN."}, "notes": ["The spectrum is that of independent particles, without local fields or spin–orbit coupling. The free electrons' damping isn't calculated, but taken as 0.1 eV. The transitions between bands are smeared by 0.1 eV, and their lifetimes, which would smooth peaks and dips, are left out.", "A reflectance is a flat surface's at normal incidence, and the colour is that of its mirror reflection in daylight. They and ε are means over polarisations. The film is free-standing and has that mean ε, and the sunlight is AM1.5G. The sphere is far smaller than the wavelength, and a value for a range is a mean over photon energy.", "The lowest plasmon is taken as the first energy at which ε₁ rises through zero with an ε₂ under 2, or under 5 if that zero is sharp. The strongest peak of energy loss can lie far higher. Over 8 eV ε₁ often grazes zero, so the plasmon can be many eV wide, and another zero could have counted. Its energy hasn't been tested against measurement.", "The remaining notes are on the crystal's structure and ground state.", "A real form can lie above another if it is made at high pressure or temperature. DFT can also misrank two forms, as r²SCAN puts rutile above anatase, and hcp Co above bcc."], "values": {"unscreened_plasma_energy_of_free_electrons_eV": 3.31, "lowest_plasmon_eV": 9.87, "interband_onset_eV": null, "reflectance_percent": {"450 nm": 65, "550 nm": 64, "633 nm": 68, "650 nm": 67}, "permittivity_at_633_nm": {"ε1": -12, "ε2": 19}, "interband_ε2": {"0.5 eV": 26, "0.75 eV": 19, "1 eV": 39, "1.25 eV": 38, "1.5 eV": 29, "2 eV": 17, "3 eV": 5.9, "5 eV": 2.0}, "plasmonic_quality_−ε1/ε2_at_633_nm": 0.64, "colour_CIELAB": {"L*": 84, "a*": 2, "b*": 0, "C*": 2}, "sunlight_absorbed_by_an_opaque_piece_percent": 37, "daylight_through_a_10_nm_film_percent": 28, "absorption_of_a_small_sphere_in_water_um2_per_um3": {"400 to 700 nm": 23, "700 to 1350 nm": 4.4}, "mean_interband_ε2_from_800_to_2500_nm": 31}, "structure": {"cell": {"a": 8.05}, "sites": [["Ca", "4a", 0, 0, 0], ["Ca", "8c", 0.25, 0.25, 0.25], ["Tl", "4b", 0.5, 0.5, 0.5]], "relaxed_in": "r²SCAN", "starting_structure": "a calculated one from the Materials Project"}, "ground_state": {"method": "r²SCAN", "program": "dft", "energy_above_hull_meV_per_atom": 150, "magnetic_order": "none"}, "notes_on_the_results": {"notes": ["The mean ε₁ first rises through zero at 0.51 eV, but with an ε₂ of 35 that is too damped to count as a plasmon. The lowest zero that is sharp, or has little loss, is the plasmon at 9.87 eV.", "Up to 8 eV, the mean ε₂ of the transitions between bands has local peaks of 46 at 1.1 eV, 3.1 at 5.8 eV and 1.7 at 7.2 eV. It is already over 1 at 0.3 eV, the lowest energy that is looked at, so no onset is given. A clear window, in which it stays under 1 just above the plasmon, is looked for only where the plasmon lies under 5 eV.", "Between 0.5 and 5 eV, a small sphere of it in water absorbs with its most prominent peak at 4.60 eV, where its cross-section for each volume is 183 μm² per μm³ and ε is −2.6 + 2.3i. The sphere's plasmon needs ε₁ near −3.5 and a small ε₂.", "The remaining notes are on the crystal's structure and ground state.", "Another structure of this formula, one from OQMD in space group P6_3cm, lies 136 meV per atom below the crystal."]}, "run_times": {"this_property": ["r²SCAN single point with independent-particle optics (4 atoms, 8×8×8 k-mesh, 51 empty bands): 2.2 min on 4 vCPUs (AMD EPYC)."]}}